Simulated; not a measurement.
{"fragment": "Al(MeCp)Cl2", "formula": "AlC6H7Cl2", "abbreviations": {"MeCp": "methylcyclopentadienyl, C6H7"}, "face": "D0₂₃-ZrAl₃(110)", "about": "Part of a network of reactions for the thermal atomic layer deposition of ZrAl3 on itself. The slab was cut from the crystal at rev-vdW-DF2's lattice (a = 4.007, c = 17.296 Å), and is 8.6 Å thick, with its lowest 57% of atoms held and Al outermost. In rev-vdW-DF2 it had the lowest surface energy of 26 endings of 5 low-index faces that aren't polar, each in its smallest cell, at chemical potentials midway between those of the film's equilibria with its two neighbouring solids. In rev-vdW-DF2's tests of this slab with Cl, CO and an adatom, a finer k-mesh than the energies' moved an energy of adsorption by up to 0.03 eV (1.9%), a wider cell (where the site was the same) by 0.01 eV (0.7%), and more held layers by 0.05 eV (3.6%), where the percentages are of those energies' mean size. The film is taken to be this form of the crystal, though it may grow in another, or be amorphous.", "method": "Plane-wave PAW DFT. rev-vdW-DF2 made the structures and vibrations, from starts that learned potentials proposed, and r²SCAN+rVV10, optB88-vdW and RPBE are single points on those structures. optB88-vdW is close kin to rev-vdW-DF2, so their agreement shows little, and RPBE has no dispersion, so it binds large fragments too weakly. A star marks what is adsorbed. Each fragment is alone in its cell on a clean face, where a film that grows is crowded and rough. Energies are electronic, with no zero-point energy unless they say so. The slab is Al66Zr18, with its lowest 48 atoms held, in a cell of 1.47 nm² by 27.5 Å, with a dipole correction. Its k-mesh is 2×2 shifted for structures and 3×3 shifted for energies, which are extrapolated from a Gaussian smearing of 0.2 eV. Each energy had a search for lower electronic states. rev-vdW-DF2's also tested for a magnet, and the other methods have spin only where it found one. Free molecules and solids were relaxed in rev-vdW-DF2 too, in cells and meshes of their own, and each method has one cutoff for them and the slab. Atoms count as bonded within 1.22 times the sum of their covalent radii plus 0.1 Å, and hollows of different stacking aren't told apart. Wavenumbers are with the slab held still, so by the reduced mass the stretch of a bond to one of its atoms is too low, by up to about half where that atom is much the lighter.", "search": "The learned potential PET-MAD relaxed 112 starts, which were made by docking it at random sites. It then tried 96 changes to the lowest. Another learned potential relaxed 144 more starts. DFT relaxed 5 of the proposed structures.", "known_errors": ["Against 9 binding energies of H, O and small molecules on Ru, Rh and Ir, derived from measurements, the mean absolute error was 0.33 eV (29% of the mean size) in rev-vdW-DF2, 0.49 (43%) in r²SCAN+rVV10, 0.33 (29%) in optB88-vdW and 0.29 (25%) in RPBE. In rev-vdW-DF2, all of them were too strong. RPBE's error is mostly that of NH₃ and two alkanes, which it binds too weakly or not at all. In rev-vdW-DF2, 7 differences between them of over 0.2 eV (0.61 on average) were 25% off, and 100% had the right sign. So rev-vdW-DF2 missed our pass mark (0.2 eV and 25%, with differences under 50% off and 85% right in sign). Trends between faces are barely tested. No measured case had a halogen, a precursor or a large ligand, or was on Mo or a compound.", "In all 26 whole reactions that were checked against tabulated enthalpies (of metal halides, carbonyls and RuO₄), all four methods put the way from the gaseous precursor to the film too far uphill, by a mean 1.6 to 1.9 eV a molecule (47% to 57% of the mean size). Their spread doesn't show this error, and how it's shared among the steps is unknown.", "A random 75 early fragments were searched again, about three times as hard and from another seed. In rev-vdW-DF2 that found a state over 0.1 eV lower (3% of a mean formation energy) in 6 of them, by at most 0.8 eV. The larger ones among them had had about 50 to 65 starts on PET-MAD, where later ones have 112."], "first_starts_that_became_something_else_on_PET-MAD": {"Al(MeCp)Cl* + Cl*": 23, "Al(MeCp)* + 2 Cl*": 2, "Al(CH3C(CH)CHCHCH)Cl2*": 1, "Al(CH3CCHCHCHCH)Cl* + Cl*": 1, "others": 1}, "adsorption_energy_eV": {"reaction": "Al(MeCp)Cl2(g) → Al(MeCp)Cl2*", "rev-vdW-DF2": -2.39, "r²SCAN+rVV10": -2.36, "optB88-vdW": -2.39, "RPBE": -1.01, "range": "1.38 eV, 68% of their mean size (0.03 eV without RPBE)", "signs": "agree"}, "formation_energy_eV": {"reaction": "Al(solid) + 6 CH4(g) + 2 HCl(g) → Al(MeCp)Cl2* + 9.5 H2(g)", "rev-vdW-DF2": 1.71, "r²SCAN+rVV10": 2.38, "optB88-vdW": 1.48, "RPBE": 4.07, "range": "2.59 eV, 107% of their mean size (0.90 eV without RPBE)", "signs": "agree"}, "desorption": {"about": "Whole, by detailed balance with an ideal gas, assuming that every collision sticks with no barrier, on 15 sites a nm². It may react sooner. The adsorbate's atoms vibrate harmonically on a rigid slab, with imaginary modes and those under 50 cm⁻¹ raised to that, which understates the entropy of what is loosely bound.", "°C": [200, 300, 400], "rev-vdW-DF2_zero_point_change_on_adsorbing_eV": -0.02, "free_energy_of_adsorption_at_10_Pa_eV": {"rev-vdW-DF2": [-1.02, -0.74, -0.47], "r²SCAN+rVV10": [-0.99, -0.71, -0.44], "optB88-vdW": [-1.02, -0.74, -0.47], "RPBE": [0.36, 0.64, 0.92]}, "log10_rate_constant_per_s": {"rev-vdW-DF2": [-7.1, -2.8, 0.2], "r²SCAN+rVV10": [-6.8, -2.5, 0.4], "optB88-vdW": [-7.1, -2.8, 0.2], "RPBE": [7.7, 9.4, 10.6], "range": [14.8, 12.2, 10.4], "range_without_RPBE": [0.3, 0.3, 0.2]}}, "in_rev-vdW-DF2": {"bonded": "Al to 2 Al and 1 Zr; Cl to 1 Al (×2)", "bonds_to_the_slab_Å": {"Al1–Zr(s)": [2.81], "Al1–Al(s)": [2.83, 2.84], "Cl15–Al(s)": [2.36], "Cl16–Al(s)": [2.38]}, "own_bonds_Å": {"C2–C6": 1.49, "C6–C7": 1.4, "C7–C9": 1.44, "C9–C11": 1.39, "Al1–C13": 2.09, "C6–C13": 1.46, "C11–C13": 1.45, "Al1–Cl15": 2.44, "Al1–Cl16": 2.42}, "bader_charge_e": -1.33, "bader_charges_e": {"Al1": 1.11, "C2": 0.02, "C6": -0.06, "C7": -0.16, "C9": -0.17, "C11": -0.11, "C13": -0.49, "Cl15": -0.87, "Cl16": -0.87}, "work_function_eV": {"clean": 4.21, "with_it": 4.04}, "d_band_centre_of_the_bonded_atoms_when_clean_eV": 1.24, "largest_move_of_a_slab_atom_Å": 0.12, "wavenumbers_cm-1": "39 58 70 88 98 113 130 134 151 157 164 172 208 256 269 285 336 409 580 613 629 753 771 812 825 869 915 960 994 1013 1021 1072 1184 1216 1316 1360 1367 1410 1422 1438 1490 2929 2980 3009 3062 3099 3110 3126", "poses_and_their_eV_above_it_on_the_structures_mesh": [["Al to 2 Al and 1 Zr; Cl to 1 Al (×2)", 0.0], ["Al to 4 Al and 1 Zr; Cl to 1 Al (×2)", 0.03], ["Al to 3 Al and 1 Zr; C to 1 Al; Cl to 1 Al (×2)", 0.24], ["Al to 3 Al and 1 Zr; Cl to 1 Al (×2)", 0.36]], "structure_Å": "Al1 0.00 0.00 1.40; C2 0.48 3.17 3.17; H3 0.61 3.17 4.27; H4 0.36 4.21 2.84; H5 1.42 2.77 2.74; C6 -0.71 2.35 2.79; C7 -1.90 2.82 2.24; H8 -2.11 3.86 1.99; C9 -2.86 1.75 2.20; H10 -3.91 1.86 1.93; C11 -2.26 0.61 2.73; H12 -2.74 -0.36 2.88; C13 -0.89 0.92 3.05; H14 -0.33 0.40 3.83; Cl15 2.25 0.11 2.32; Cl16 -0.15 -2.22 2.33; Zr(s) -0.10 0.08 -1.41; Al(s) 2.44 -0.41 0.02; Al(s) 0.41 -2.45 0.03"}, "run_times": ["a search for a fragment's poses with the learned potential PET-MAD (100 atoms): 1,007 s on 16 vCPUs (Intel Xeon).", "relaxations with a learned potential, and not DFT (100 atoms): 41 s on one shared H100.", "rev-vdW-DF2 relaxation of a slab, 6 runs (84 to 100 atoms): 34 to 551 s each on 16 vCPUs (AMD EPYC, Intel Xeon).", "rev-vdW-DF2 single point on a slab, with a search for lower electronic states, 4 runs (84 to 100 atoms): 20 to 508 s each on 16 vCPUs (AMD EPYC, Intel Xeon).", "r²SCAN+rVV10 single point on a slab, with a search for lower electronic states, 2 runs (84 to 100 atoms): 112 to 201 s each on 16 vCPUs (AMD EPYC, Intel Xeon).", "optB88-vdW single point on a slab, with a search for lower electronic states, 2 runs (84 to 100 atoms): 71 to 96 s each on 16 vCPUs (AMD EPYC, Intel Xeon).", "RPBE single point on a slab, with a search for lower electronic states, 2 runs (84 to 100 atoms): 30 to 46 s each on 16 vCPUs (AMD EPYC, Intel Xeon).", "rev-vdW-DF2 force constants of an adsorbate by finite differences in the DFT code, 3 runs (100 atoms): 685 to 1,473 s each on 16 vCPUs (AMD EPYC, Intel Xeon)."]}